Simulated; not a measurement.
{"formula": "La3Ni", "space_group": "Pnma", "property": "relaxed structure and ground state", "method": {"name": "LAK", "program": "VASP 6.6.1", "in_general": "The crystal is relaxed with density functional theory in VASP, a plane-wave PAW code, using LAK, a meta-GGA functional, with spin. DFT starts from a learned potential's guess (PET-MAD or PET-OMat) where that lies near the starting structure, and from the starting structure too where the guess goes far. A few collinear magnetic orders are tried wherever a moment survives, and the relaxation keeps the starting symmetry unless such an order lowers it. All this is at 0 K, for perfectly ordered crystals, without zero-point energy, spin–orbit coupling, a Hubbard U or long-range dispersion forces. VASP gives the energies, forces and stresses, and our own optimiser moves the atoms and the cell, with the stress corrected for the finite cutoff."}, "values": {"volume_Å3_per_atom": 33.74, "density_g_per_cm3": 5.85, "formation_energy_eV_per_atom": -0.091, "band_gap_eV": 0.0, "magnetic_order": "ferromagnetic", "net_spin_moment_μB_per_formula_unit": 1.04, "largest_atomic_spin_moment_μB": 0.12}, "structure": {"cell": {"a": 7.36, "b": 10.689, "c": 6.863}, "sites": [["La", "4c", 0.0538, 0.25, 0.1475], ["La", "8d", 0.1603, 0.0708, 0.677], ["Ni", "4c", 0.3797, 0.25, 0.9369]], "relaxed_in": "LAK", "starting_structure": "a calculated one from the Materials Project", "before_relaxation": {"space_group": "Pnma", "cell": {"a": 7.111, "b": 10.253, "c": 6.682}, "sites": [["La", "4c", 0.0423, 0.25, 0.1447], ["La", "8d", 0.1628, 0.0697, 0.6754], ["Ni", "4c", 0.3789, 0.25, 0.9331]]}}, "notes_on_the_results": {"notes": ["Relaxed La₃Ni: space group Pnma, 16 atoms in the primitive cell, 33.74 Å³ per atom, 5.85 g/cm³", "Neighbours: La1 has 2 Ni at 2.80 and 3.13 Å (145° apart) and 12 La at 3.84 to 4.18 Å. La2 has 2 Ni at 2.92 and 3.08 Å (97° apart) and 11 La at 3.71 to 4.18 Å [1 more Ni at 3.82 Å]. Ni has 6 La at 2.80 to 3.13 Å [trigonal prism].", "Formation energy: −0.091 eV per atom, from double hcp La (space group P6_3/mmc, antiferromagnetic in LAK, unlike the real metal) and ferromagnetic fcc Ni (space group Fm-3m).", "Magnetism: undecided, since no order with opposed spins was tried. The results here are for parallel spins, which make it ferromagnetic, with a net moment of 1.04 μB per formula unit (μ₀M = 0.090 T). The moments within atomic spheres, whose radii are about 0.4 of each atom's shortest bond and so grow with it, are La1 0.10, La2 0.08, Ni 0.12 μB.", "This is the lowest state found from two collinear starts. On the structure relaxed from parallel spins, rougher runs with fewer k-points give the states these energies in meV per La or Ni atom: parallel, 0; no moments, +27. With each relaxed and with the full k-points, the best other state lies 22 meV per La or Ni atom higher.", "Band gap (LAK): none, so it is a metal. The density of states at the Fermi level, averaged over about 0.1 eV, is 0.80 per eV per atom. Its spin polarisation is 47%, in favour of the majority spin."]}, "run_times": {"this_calculation": ["VASP, LAK single point, 2 runs (16 atoms, light settings): 34 min (48 k-points) and 2.5 h (18 k-points, spin-polarised) on 4 vCPUs (AMD EPYC).", "VASP, LAK single point, 3 runs (16 atoms): from 19 min (96 k-points) to 92 min (90 k-points, spin-polarised) on 16 vCPUs, summing to 3.0 h.", "The learned potential PET-OMat, finite-difference Hessian to precondition DFT's relaxation, 3 runs (16 atoms): 10 to 12 s each on 4 vCPUs (AMD EPYC), summing to 34 s.", "VASP, LAK relaxation, 2 runs (16 atoms): 62 min (36 k-points, 9 steps) and 5.7 h (54 k-points, spin-polarised, 20 steps) on 16 vCPUs.", "VASP, LAK relaxation (16 atoms, 90 k-points, spin-polarised, 18 steps): 5.4 h on 32 vCPUs (AMD EPYC).", "VASP, LAK single point with band energies (16 atoms, 90 k-points, bands at 70 k-points, spin-polarised): 92 min on 16 vCPUs (Intel Xeon).", "Together these used 366 vCPU-hours."]}}